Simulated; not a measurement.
{"formula": "LiAl3", "space_group": "Pm-3m", "property": "relaxed structure and ground state", "method": {"name": "rev-vdW-DF2", "program": "VASP 6.6.1", "in_general": "The crystal is relaxed with density functional theory in VASP, a plane-wave PAW code, using rev-vdW-DF2, a nonlocal van der Waals functional, with spin. DFT starts from a learned potential's guess (PET-MAD or PET-OMat) where that lies near the starting structure, and from the starting structure too where the guess goes far. A few collinear magnetic orders are tried wherever a moment survives, and the relaxation keeps the starting symmetry unless such an order lowers it. All this is at 0 K, for perfectly ordered crystals, without zero-point energy, spin–orbit coupling or a Hubbard U. VASP gives the energies, forces and stresses, and our own optimiser moves the atoms and the cell, with the stress corrected for the finite cutoff."}, "values": {"volume_Å3_per_atom": 16.24, "density_g_per_cm3": 2.25, "formation_energy_eV_per_atom": -0.115, "band_gap_eV": 0.0, "magnetic_order": "none"}, "structure": {"cell": {"a": 4.02}, "sites": [["Li", "1a", 0, 0, 0], ["Al", "3c", 0, 0.5, 0.5]], "relaxed_in": "rev-vdW-DF2", "starting_structure": "a calculated one from the Materials Project", "before_relaxation": {"space_group": "Pm-3m", "cell": {"a": 3.996}, "sites": [["Li", "1a", 0, 0, 0], ["Al", "3c", 0, 0.5, 0.5]]}}, "notes_on_the_results": {"notes": ["Relaxed LiAl₃: space group Pm-3m, 4 atoms in the primitive cell, 16.24 Å³ per atom, 2.25 g/cm³", "Neighbours: Li has 12 Al at 2.84 Å [cuboctahedron]. Al has 4 Li at 2.84 Å and 8 Al at 2.84 Å [cuboctahedron].", "Formation energy: −0.115 eV per atom, from bcc Li (space group Im-3m) and fcc Al (space group Fm-3m).", "Magnetism: no moments survive from a start with parallel spins.", "Band gap (rev-vdW-DF2): none, so it is a metal. The density of states at the Fermi level, averaged over about 0.1 eV, is 0.33 per eV per atom."]}, "run_times": {"this_calculation": ["VASP, rev-vdW-DF2 single point (4 atoms, 5×5×5 k-mesh, spin-polarised, light settings): 10 s on 16 vCPUs (Intel Xeon).", "The learned potential PET-OMat, finite-difference Hessian to precondition DFT's relaxation, 2 runs (4 atoms): 10 to 14 s each on 4 vCPUs (AMD EPYC).", "VASP, rev-vdW-DF2 relaxation, 2 runs (4 atoms, 3 steps): 18 s (500 k-points) and 47 s (13×13×13 k-mesh) on 16 vCPUs.", "VASP, rev-vdW-DF2 single point with band energies (4 atoms, 686 k-points, bands at 100 k-points): 14 s on 16 vCPUs (AMD EPYC).", "Together these used 25 vCPU-minutes."]}}